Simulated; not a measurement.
{"series": "Knocking atoms off bare TiN(100), along the normal", "what_changes": "the kicked atoms", "about": "These values are gathered from the members' own records, and the series may have further members that aren't given here. A pair of members is compared in the methods that have both. The methods disagree on it if two put it in opposite orders, each by more than any stated margin, and it's otherwise too close to tell if one is within that margin. Signs are counted likewise. A percentage is null where the mean size is within the margin. Agreement between methods doesn't show that they're right.", "quantities": [{"quantity": "the least kick that takes it off, in eV", "methods_and_checks": ["Molecular dynamics in r²SCAN in VASP, on few k-points, with each threshold found to within 3%. Where surfaces are compared, each has one site, chosen for its few bonds to the host, and beside a foreign atom if any is. It needn't be the easiest site. A group's atoms all get the same velocity, and the threshold for a recoil of just one of them could be quite different. A sample was searched again in other functionals. Three thresholds in r²SCAN were checked against electron-beam damage. A threshold's largest part is the energy to free an atom, which was checked by 24 elements' cohesive energies, without zero-point or spin–orbit terms. In r²SCAN those are a mean of 0.36 eV (6%) off, and the differences between elements 0.51 eV (25%), of which 94% have the right sign. The three thresholds meet the marks that were set beforehand, and those differences miss theirs, of 20%. Neither check has a surface of this sort, so it's unchecked."], "members": [{"member": "N from atom 56, with 5 bonds to Ti", "r²SCAN": 9.38}, {"member": "Ti from atom 48, with 5 bonds to N", "r²SCAN": 9.03}]}, {"quantity": "the frozen removal energy, in eV", "methods_and_checks": ["In VASP, on few k-points. The energy to take the kicked atoms far away with every atom frozen, theirs and the slab's, as single points on the r²SCAN structure. The slab and the free atoms are each neutral, and each the lowest that a few starting spins led to. The other methods start from r²SCAN's electronic states, and only rVV10 has long-range dispersion. Nothing relaxes, so it's more than a desorption energy. It can't be measured."], "members": [{"member": "N from atom 56, with 5 bonds to Ti", "r²SCAN": 8.37, "r²SCAN+rVV10": 8.49, "PBEsol": 8.94, "RPBE": 7.87}, {"member": "Ti from atom 48, with 5 bonds to N", "r²SCAN": 9.31, "r²SCAN+rVV10": 9.62, "PBEsol": 10.83, "RPBE": 8.89}], "agreement": {"margin": 0.1, "all methods": {"on_each_member's_sign": {"agree": 2, "disagree": 0}, "on_each_pair's_order": {"agree": 1, "disagree": 0}}, "r²SCAN+rVV10 against r²SCAN": {"on_each_member's_sign": {"agree": 2, "disagree": 0}, "on_each_pair's_order": {"agree": 1, "disagree": 0}, "mean_difference": 0.215, "mean_absolute_difference_as_percent_of_the_mean_size": 2.4, "mean_absolute_difference_in_changes_between_members_as_percent_of_their_mean_size": 20.2}, "PBEsol against r²SCAN": {"on_each_member's_sign": {"agree": 2, "disagree": 0}, "on_each_pair's_order": {"agree": 1, "disagree": 0}, "mean_difference": 1.04, "mean_absolute_difference_as_percent_of_the_mean_size": 11.8, "mean_absolute_difference_in_changes_between_members_as_percent_of_their_mean_size": 101.1}, "RPBE against r²SCAN": {"on_each_member's_sign": {"agree": 2, "disagree": 0}, "on_each_pair's_order": {"agree": 1, "disagree": 0}, "mean_difference": -0.46, "mean_absolute_difference_as_percent_of_the_mean_size": 5.2, "mean_absolute_difference_in_changes_between_members_as_percent_of_their_mean_size": 8.5}}}]}